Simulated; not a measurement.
{"material": "amorphous Zr₀.₉La₀.₁O₁.₁₉N₀.₅₁ on GaN", "family": "amorphous insulators on GaN and silicon carbide", "design": {"channel": "GaN", "host": "Zr", "guest": "La", "share": 0.1, "nitrogen": 0.3}, "what": "one periodic stack of amorphous Zr₀.₉La₀.₁O₁.₁₉N₀.₅₁ and GaN(0001), with two interfaces", "formula": "Ga120La4Zr36H18N142O54", "method": "Quenched from the melt with the learned potential PET-MAD, and partly relaxed in r²SCAN with the channel's inner planes held. The barriers use this stack's line-up, HSE06 edges for the channel, and dielectric-dependent PBE0 edges for the vibrating glass. The channel is two mirrored halves, whose backs are capped with hydrogen and face each other across a gap.", "check_against_measurements": {"summary": "Barriers for holes were compared with 18 photoemission values from three groups, mostly of simple oxides on GaN. A change of insulator within one group's values was 0.63 eV off, against 1.03 eV for predicting no change, but among the metal oxides alone it was hardly better than predicting no change. Barriers for electrons failed the same check (1.6 eV off, no better than no change), and oxynitrides, the interface's own dipole and the other properties are unchecked.", "properties": {"barrier for holes": {"bar": "missed, with an error in a change of 0.63 eV, where 0.5 was allowed and predicting no change gives 1.03", "least_change_taken_as_resolved": "0.65 eV"}}, "failed": {"barrier for electrons": "an error in a change of 1.63 eV, against a bar of 0.50 and 1.60 for predicting no change"}}, "known_limit": "Against 12 measured cases on GaN and SiC, ten of this method's conduction edges were within about 0.8 eV, as often high as low. MgO's was about 3 eV too low, and that of an oxide of Al and Ti 1.5 eV too high. So a change in the barrier for electrons between insulators was no better than predicting none.", "caveats": ["By our own rule, a cell is partly crystallised if its cations' strongest Bragg peak is over half a perfect crystal's. Glassy ones have 0.15 to 0.4 of it, and some lie between.", "The hybrid's gaps of these glasses can miss those of real films by about 2 eV either way. Silica's is 9.9 eV against a measured 8.9 (Afanas'ev and Stesmans, 2000), and MgO's barriers on GaN are 2.3 eV for holes and 0.1 for electrons, against a measured 1.2 and 2.8 (Supardan and colleagues, 2019)."], "against_photoemission": "This very pair wasn't compared. In the check's ZrO₂ on GaN, the insulator's conduction edge over the channel's valence edge is 0.32 eV below one group's measured value, and the barrier for holes is 0.75 eV above one group's measured value. Nitrogen moves the valence edge, and this design may miss by another amount.", "quench_ps": 13.8, "partly_crystallised": false, "strongest_bragg_peak_of_the_cations": 0.457, "barriers_ev": {"electrons": 1.187, "holes": -0.59}, "r2scan_gap_at_one_k_point_ev": 1.076, "largest_force_left_ev_angstrom": 0.078, "structure_from_learned_potential": {"lattice_angstrom": [[9.567, 5.524, 0.0], [-9.567, 5.524, 0.0], [0.0, 0.0, 47.09]], "sites_fractional": [["Ga", 0.9966, 0.5008, 0.5954], ["Ga", 0.1631, 0.8332, 0.5982], ["Ga", 0.9922, 0.995, 0.5962], ["Ga", 0.166, 0.3368, 0.5966], ["Ga", 0.3301, 0.6649, 0.5962], ["Ga", 0.3302, 0.1671, 0.5874], ["Ga", 0.4982, 0.5019, 0.5961], ["Ga", 0.665, 0.8347, 0.5945], ["Ga", 0.4976, 0.9987, 0.5963], ["Ga", 0.6623, 0.3296, 0.5945], ["Ga", 0.8313, 0.667, 0.5951], ["Ga", 0.8317, 0.1653, 0.5955], ["N", 0.1639, 0.6681, 0.5826], ["N", 0.3303, 0.9989, 0.5824], ["N", 0.1607, 0.1655, 0.5833], ["N", 0.331, 0.4993, 0.5818], ["N", 0.4961, 0.8325, 0.5819], ["N", 0.4976, 0.3345, 0.5813], ["N", 0.6649, 0.667, 0.5823], ["N", 0.8319, 0.0005, 0.5813], ["N", 0.664, 0.1637, 0.5824], ["N", 0.8293, 0.4984, 0.5819], ["N", 0.9991, 0.8333, 0.5822], ["N", 0.9985, 0.3342, 0.5825], ["Ga", 0.1665, 0.6669, 0.5411], ["Ga", 0.3328, 0.9972, 0.5401], ["Ga", 0.1634, 0.1666, 0.5401], ["Ga", 0.3331, 0.5003, 0.5408], ["Ga", 0.4992, 0.8328, 0.5407], ["Ga", 0.5018, 0.3358, 0.5395], ["Ga", 0.6667, 0.6669, 0.5406], ["Ga", 0.833, 0.0, 0.5403], ["Ga", 0.6665, 0.1658, 0.5407], ["Ga", 0.8337, 0.5003, 0.5405], ["Ga", 0.0004, 0.8332, 0.5409], ["Ga", 0.9998, 0.3337, 0.5409], ["N", 0.0, 0.5, 0.5271], ["N", 0.1667, 0.8333, 0.5271], ["N", 0.0, 0.0, 0.5271], ["N", 0.1667, 0.3333, 0.5271], ["N", 0.3333, 0.6667, 0.5271], ["N", 0.3333, 0.1667, 0.5271], ["N", 0.5, 0.5, 0.5271], ["N", 0.6667, 0.8333, 0.5271], ["N", 0.5, 0.0, 0.5271], ["N", 0.6667, 0.3333, 0.5271], ["N", 0.8333, 0.6667, 0.5271], ["N", 0.8333, 0.1667, 0.5271], ["Ga", 0.0, 0.5, 0.4855], ["Ga", 0.1667, 0.8333, 0.4855], ["Ga", 0.0, 0.0, 0.4855], ["Ga", 0.1667, 0.3333, 0.4855], ["Ga", 0.3333, 0.6667, 0.4855], ["Ga", 0.3333, 0.1667, 0.4855], ["Ga", 0.5, 0.5, 0.4855], ["Ga", 0.6667, 0.8333, 0.4855], ["Ga", 0.5, 0.0, 0.4855], ["Ga", 0.6667, 0.3333, 0.4855], ["Ga", 0.8333, 0.6667, 0.4855], ["Ga", 0.8333, 0.1667, 0.4855], ["N", 0.1667, 0.6667, 0.4719], ["N", 0.3333, 1.0, 0.4719], ["N", 0.1667, 0.1667, 0.4719], ["N", 0.3333, 0.5, 0.4719], ["N", 0.5, 0.8333, 0.4719], ["N", 0.5, 0.3333, 0.4719], ["N", 0.6667, 0.6667, 0.4719], ["N", 0.8333, 1.0, 0.4719], ["N", 0.6667, 0.1667, 0.4719], ["N", 0.8333, 0.5, 0.4719], ["N", 0.0, 0.8333, 0.4719], ["N", 1.0, 0.3333, 0.4719], ["Ga", 0.1667, 0.6667, 0.4304], ["Ga", 0.3333, 1.0, 0.4304], ["Ga", 0.1667, 0.1667, 0.4304], ["Ga", 0.3333, 0.5, 0.4304], ["Ga", 0.5, 0.8333, 0.4304], ["Ga", 0.5, 0.3333, 0.4304], ["Ga", 0.6667, 0.6667, 0.4304], ["Ga", 0.8333, 1.0, 0.4304], ["Ga", 0.6667, 0.1667, 0.4304], ["Ga", 0.8333, 0.5, 0.4304], ["Ga", 0.0, 0.8333, 0.4304], ["Ga", 1.0, 0.3333, 0.4304], ["N", 0.0, 0.5, 0.4168], ["N", 0.1667, 0.8333, 0.4168], ["N", 0.0, 0.0, 0.4168], ["N", 0.1667, 0.3333, 0.4168], ["N", 0.3333, 0.6667, 0.4168], ["N", 0.3333, 0.1667, 0.4168], ["N", 0.5, 0.5, 0.4168], ["N", 0.6667, 0.8333, 0.4168], ["N", 0.5, 0.0, 0.4168], ["N", 0.6667, 0.3333, 0.4168], ["N", 0.8333, 0.6667, 0.4168], ["N", 0.8333, 0.1667, 0.4168], ["Ga", 0.0, 0.5, 0.3752], ["Ga", 0.1667, 0.8333, 0.3752], ["Ga", 0.0, 0.0, 0.3752], ["Ga", 0.1667, 0.3333, 0.3752], ["Ga", 0.3333, 0.6667, 0.3752], ["Ga", 0.3333, 0.1667, 0.3752], ["Ga", 0.5, 0.5, 0.3752], ["Ga", 0.6667, 0.8333, 0.3752], ["Ga", 0.5, 0.0, 0.3752], ["Ga", 0.6667, 0.3333, 0.3752], ["Ga", 0.8333, 0.6667, 0.3752], ["Ga", 0.8333, 0.1667, 0.3752], ["N", 0.1667, 0.6667, 0.3616], ["N", 0.3333, 1.0, 0.3616], ["N", 0.1667, 0.1667, 0.3616], ["N", 0.3333, 0.5, 0.3616], ["N", 0.5, 0.8333, 0.3616], ["N", 0.5, 0.3333, 0.3616], ["N", 0.6667, 0.6667, 0.3616], ["N", 0.8333, 1.0, 0.3616], ["N", 0.6667, 0.1667, 0.3616], ["N", 0.8333, 0.5, 0.3616], ["N", 0.0, 0.8333, 0.3616], ["N", 1.0, 0.3333, 0.3616], ["H", 0.3333, 1.0, 0.34], ["H", 0.1667, 0.1667, 0.34], ["H", 0.3333, 0.5, 0.34], ["H", 0.5, 0.8333, 0.34], ["H", 0.6667, 0.6667, 0.34], ["H", 0.6667, 0.1667, 0.34], ["H", 0.8333, 0.5, 0.34], ["H", 0.0, 0.8333, 0.34], ["H", 1.0, 0.3333, 0.34], ["Ga", 0.0008, 0.5023, 0.9992], ["Ga", 0.1642, 0.8348, 0.0035], ["Ga", 0.9978, 0.0028, 0.0003], ["Ga", 0.1719, 0.3347, 0.0011], ["Ga", 0.3351, 0.6728, 0.9974], ["Ga", 0.3347, 0.1661, 0.008], ["Ga", 0.4982, 0.5056, 0.999], ["Ga", 0.6695, 0.8395, 0.0014], ["Ga", 0.5043, 0.0044, 0.0012], ["Ga", 0.6658, 0.3326, 0.9978], ["Ga", 0.8338, 0.673, 0.9976], ["Ga", 0.836, 0.1711, 0.0012], ["N", 0.1672, 0.6685, 0.0138], ["N", 0.334, 0.0003, 0.0157], ["N", 0.1663, 0.1656, 0.014], ["N", 0.3352, 0.5062, 0.0135], ["N", 0.5007, 0.8346, 0.0136], ["N", 0.5003, 0.3377, 0.0125], ["N", 0.6678, 0.6686, 0.0126], ["N", 0.8355, 0.0038, 0.0148], ["N", 0.6696, 0.1722, 0.0142], ["N", 0.8319, 0.5048, 0.0117], ["N", 0.9956, 0.8352, 0.0137], ["N", 0.0047, 0.337, 0.0137], ["Ga", 0.1671, 0.6656, 0.0551], ["Ga", 0.3338, 0.9986, 0.057], ["Ga", 0.1647, 0.1664, 0.0563], ["Ga", 0.334, 0.5019, 0.0549], ["Ga", 0.4994, 0.8325, 0.0551], ["Ga", 0.5028, 0.3363, 0.0555], ["Ga", 0.6675, 0.667, 0.0547], ["Ga", 0.8334, 0.0005, 0.0558], ["Ga", 0.6674, 0.1677, 0.0553], ["Ga", 0.8336, 0.5011, 0.0541], ["Ga", 0.9982, 0.8329, 0.0554], ["Ga", 0.0004, 0.3341, 0.0551], ["N", 0.0, 0.5, 0.0687], ["N", 0.1667, 0.8333, 0.0687], ["N", 0.0, 0.0, 0.0687], ["N", 0.1667, 0.3333, 0.0687], ["N", 0.3333, 0.6667, 0.0687], ["N", 0.3333, 0.1667, 0.0687], ["N", 0.5, 0.5, 0.0687], ["N", 0.6667, 0.8333, 0.0687], ["N", 0.5, 0.0, 0.0687], ["N", 0.6667, 0.3333, 0.0687], ["N", 0.8333, 0.6667, 0.0687], ["N", 0.8333, 0.1667, 0.0687], ["Ga", 0.0, 0.5, 0.1103], ["Ga", 0.1667, 0.8333, 0.1103], ["Ga", 0.0, 0.0, 0.1103], ["Ga", 0.1667, 0.3333, 0.1103], ["Ga", 0.3333, 0.6667, 0.1103], ["Ga", 0.3333, 0.1667, 0.1103], ["Ga", 0.5, 0.5, 0.1103], ["Ga", 0.6667, 0.8333, 0.1103], ["Ga", 0.5, 0.0, 0.1103], ["Ga", 0.6667, 0.3333, 0.1103], ["Ga", 0.8333, 0.6667, 0.1103], ["Ga", 0.8333, 0.1667, 0.1103], ["N", 0.1667, 0.6667, 0.1239], ["N", 0.3333, 1.0, 0.1239], ["N", 0.1667, 0.1667, 0.1239], ["N", 0.3333, 0.5, 0.1239], ["N", 0.5, 0.8333, 0.1239], ["N", 0.5, 0.3333, 0.1239], ["N", 0.6667, 0.6667, 0.1239], ["N", 0.8333, 1.0, 0.1239], ["N", 0.6667, 0.1667, 0.1239], ["N", 0.8333, 0.5, 0.1239], ["N", 0.0, 0.8333, 0.1239], ["N", 1.0, 0.3333, 0.1239], ["Ga", 0.1667, 0.6667, 0.1655], ["Ga", 0.3333, 1.0, 0.1655], ["Ga", 0.1667, 0.1667, 0.1655], ["Ga", 0.3333, 0.5, 0.1655], ["Ga", 0.5, 0.8333, 0.1655], ["Ga", 0.5, 0.3333, 0.1655], ["Ga", 0.6667, 0.6667, 0.1655], ["Ga", 0.8333, 1.0, 0.1655], ["Ga", 0.6667, 0.1667, 0.1655], ["Ga", 0.8333, 0.5, 0.1655], ["Ga", 0.0, 0.8333, 0.1655], ["Ga", 1.0, 0.3333, 0.1655], ["N", 0.0, 0.5, 0.1791], ["N", 0.1667, 0.8333, 0.1791], ["N", 0.0, 0.0, 0.1791], ["N", 0.1667, 0.3333, 0.1791], ["N", 0.3333, 0.6667, 0.1791], ["N", 0.3333, 0.1667, 0.1791], ["N", 0.5, 0.5, 0.1791], ["N", 0.6667, 0.8333, 0.1791], ["N", 0.5, 0.0, 0.1791], ["N", 0.6667, 0.3333, 0.1791], ["N", 0.8333, 0.6667, 0.1791], ["N", 0.8333, 0.1667, 0.1791], ["Ga", 0.0, 0.5, 0.2206], ["Ga", 0.1667, 0.8333, 0.2206], ["Ga", 0.0, 0.0, 0.2206], ["Ga", 0.1667, 0.3333, 0.2206], ["Ga", 0.3333, 0.6667, 0.2206], ["Ga", 0.3333, 0.1667, 0.2206], ["Ga", 0.5, 0.5, 0.2206], ["Ga", 0.6667, 0.8333, 0.2206], ["Ga", 0.5, 0.0, 0.2206], ["Ga", 0.6667, 0.3333, 0.2206], ["Ga", 0.8333, 0.6667, 0.2206], ["Ga", 0.8333, 0.1667, 0.2206], ["N", 0.1667, 0.6667, 0.2342], ["N", 0.3333, 1.0, 0.2342], ["N", 0.1667, 0.1667, 0.2342], ["N", 0.3333, 0.5, 0.2342], ["N", 0.5, 0.8333, 0.2342], ["N", 0.5, 0.3333, 0.2342], ["N", 0.6667, 0.6667, 0.2342], ["N", 0.8333, 1.0, 0.2342], ["N", 0.6667, 0.1667, 0.2342], ["N", 0.8333, 0.5, 0.2342], ["N", 0.0, 0.8333, 0.2342], ["N", 1.0, 0.3333, 0.2342], ["H", 0.3333, 1.0, 0.2559], ["H", 0.1667, 0.1667, 0.2559], ["H", 0.3333, 0.5, 0.2559], ["H", 0.5, 0.8333, 0.2559], ["H", 0.6667, 0.6667, 0.2559], ["H", 0.6667, 0.1667, 0.2559], ["H", 0.8333, 0.5, 0.2559], ["H", 0.0, 0.8333, 0.2559], ["H", 1.0, 0.3333, 0.2559], ["O", 0.8528, 0.1646, 0.6346], ["N", 0.0771, 0.5728, 0.7377], ["O", 0.8323, 0.4595, 0.9005], ["O", 0.1671, 0.3443, 0.6361], ["O", 0.9983, 0.007, 0.9601], ["N", 0.9953, 0.4918, 0.9589], ["Zr", 0.7799, 0.4813, 0.6564], ["Zr", 0.8209, 0.0119, 0.936], ["N", 0.4854, 0.6708, 0.6911], ["Zr", 0.8249, 0.001, 0.6632], ["O", 0.5848, 0.0376, 0.7375], ["N", 0.8416, 0.6922, 0.9513], ["Zr", 0.2918, 0.2981, 0.8345], ["O", 0.5174, 0.504, 0.7402], ["N", 0.6604, 0.3295, 0.9575], ["N", 0.9487, 0.1713, 0.689], ["O", 0.7667, 0.6339, 0.8534], ["Zr", 0.8329, 0.4962, 0.9409], ["O", 0.5014, 0.525, 0.9593], ["Zr", 0.4521, 0.9077, 0.8178], ["Zr", 0.6103, 0.9531, 0.8802], ["O", 0.8325, 0.1852, 0.7915], ["O", 0.5473, 0.2012, 0.6963], ["La", 0.3611, 0.3339, 0.923], ["Zr", 0.0329, 0.9766, 0.8628], ["Zr", 0.6384, 0.1522, 0.7727], ["O", 0.5959, 0.5134, 0.9076], ["Zr", 0.3193, 0.1011, 0.7735], ["O", 0.6637, 0.8601, 0.6334], ["N", 0.6015, 0.8367, 0.8443], ["Zr", 0.1275, 0.6919, 0.7756], ["O", 0.3751, 0.1401, 0.9266], ["N", 0.6631, 0.7912, 0.7414], ["O", 0.8174, 0.8244, 0.6835], ["O", 0.1631, 0.8898, 0.767], ["O", 0.5296, 0.255, 0.7566], ["O", 0.6495, 0.3287, 0.6332], ["N", 0.158, 0.8406, 0.6385], ["O", 0.4984, 0.4299, 0.8519], ["Zr", 0.1677, 0.6709, 0.6598], ["Zr", 0.2047, 0.5309, 0.8237], ["Zr", 0.6757, 0.6697, 0.7092], ["N", 0.141, 0.3421, 0.7394], ["O", 0.843, 0.1527, 0.9628], ["O", 0.9834, 0.4965, 0.6357], ["Zr", 0.3245, 0.853, 0.9416], ["O", 0.1631, 0.8583, 0.9645], ["La", 0.9595, 0.3455, 0.8726], ["O", 0.8005, 0.4159, 0.8453], ["O", 0.9273, 0.9682, 0.8261], ["O", 0.2057, 0.3385, 0.9621], ["O", 0.3397, 0.3414, 0.6908], ["O", 0.9754, 0.6508, 0.6819], ["Zr", 0.1117, 0.1627, 0.7154], ["Zr", 0.9823, 0.3395, 0.7639], ["O", 0.6954, 0.8487, 0.962], ["O", 0.4484, 0.9737, 0.8575], ["Zr", 0.7155, 0.178, 0.7049], ["Zr", 0.7795, 0.0176, 0.8201], ["O", 0.6854, 0.7011, 0.7969], ["Zr", 0.5922, 0.6449, 0.8349], ["O", 0.7385, 0.1114, 0.9114], ["O", 0.4565, 0.9449, 0.9082], ["O", 0.8346, 0.659, 0.6346], ["N", 0.1339, 0.3403, 0.8421], ["O", 0.1836, 0.8801, 0.9099], ["O", 0.9596, 0.6746, 0.7971], ["La", 0.3472, 0.0404, 0.6693], ["O", 0.6613, 0.8338, 0.9082], ["Zr", 0.891, 0.5211, 0.7197], ["N", 0.2361, 0.1325, 0.868], ["Zr", 0.4803, 0.3193, 0.72], ["O", 0.6748, 0.4872, 0.6933], ["N", 0.3256, 0.6613, 0.6364], ["O", 0.3802, 0.6912, 0.7505], ["Zr", 0.9436, 0.6249, 0.8383], ["N", 0.4875, 0.0078, 0.9624], ["O", 0.0854, 0.5722, 0.8531], ["Zr", 0.4976, 0.8323, 0.6564], ["N", 0.1653, 0.499, 0.6818], ["O", 0.478, 0.9879, 0.6354], ["O", 0.16, 0.4107, 0.9062], ["O", 0.331, 0.8271, 0.6841], ["N", 0.4623, 0.0703, 0.7979], ["Zr", 0.3515, 0.4896, 0.6622], ["N", 0.4059, 0.5505, 0.8108], ["Zr", 0.1614, 0.4783, 0.9441], ["Zr", 0.5336, 0.8415, 0.7223], ["O", 0.8439, 0.3681, 0.6831], ["O", 0.9548, 0.9599, 0.905], ["O", 0.4858, 0.4944, 0.6345], ["O", 0.5515, 0.2244, 0.888], ["O", 0.8374, 0.6558, 0.7358], ["Zr", 0.0309, 0.8743, 0.9361], ["N", 0.3191, 0.6756, 0.9564], ["O", 0.6152, 0.9473, 0.7917], ["O", 0.127, 0.0045, 0.6847], ["O", 0.7771, 0.1096, 0.8559], ["N", 0.8051, 0.3151, 0.7409], ["Zr", 0.0019, 0.3304, 0.6604], ["N", 0.0659, 0.4891, 0.793], ["O", 0.06, 0.8236, 0.8553], ["N", 0.2515, 0.1868, 0.7999], ["O", 0.2725, 0.7446, 0.8072], ["N", 0.6479, 0.978, 0.6864], ["La", 0.9121, 0.8436, 0.77], ["Zr", 0.3467, 0.0445, 0.8849], ["Zr", 0.5134, 0.6294, 0.7706], ["O", 0.2921, 0.1588, 0.7311], ["Zr", 0.6634, 0.4263, 0.8723], ["O", 0.991, 0.0335, 0.7432], ["Zr", 0.9939, 0.8364, 0.6616], ["Zr", 0.2327, 0.5324, 0.7227], ["O", 0.9614, 0.969, 0.6351], ["Zr", 0.6481, 0.6735, 0.9348], ["Zr", 0.5839, 0.1552, 0.9322]]}, "structure_after_r2scan": {"lattice_angstrom": [[9.567, 5.524, 0.0], [-9.567, 5.524, 0.0], [0.0, 0.0, 47.09]], "sites_fractional": [["Ga", 0.9971, 0.4976, 0.5958], ["Ga", 0.1634, 0.8303, 0.5986], ["Ga", 0.9923, 0.9917, 0.5964], ["Ga", 0.167, 0.3343, 0.597], ["Ga", 0.3315, 0.6627, 0.5969], ["Ga", 0.3314, 0.1656, 0.588], ["Ga", 0.4987, 0.4994, 0.5963], ["Ga", 0.6653, 0.8327, 0.5949], ["Ga", 0.4987, 0.9967, 0.5969], ["Ga", 0.6634, 0.3274, 0.5946], ["Ga", 0.8314, 0.6639, 0.5955], ["Ga", 0.8328, 0.1627, 0.5962], ["N", 0.1646, 0.6654, 0.5828], ["N", 0.3313, 0.9973, 0.5826], ["N", 0.1613, 0.1627, 0.5833], ["N", 0.3318, 0.497, 0.5819], ["N", 0.497, 0.8309, 0.5819], ["N", 0.4988, 0.3326, 0.5813], ["N", 0.6655, 0.6652, 0.5824], ["N", 0.8325, 0.9981, 0.5814], ["N", 0.6654, 0.1615, 0.5824], ["N", 0.8304, 0.4964, 0.5818], ["N", 0.9991, 0.8303, 0.5822], ["N", 0.9994, 0.3315, 0.5826], ["Ga", 0.1666, 0.6666, 0.5415], ["Ga", 0.3329, 0.9969, 0.5404], ["Ga", 0.1635, 0.1664, 0.5405], ["Ga", 0.3331, 0.5002, 0.5411], ["Ga", 0.4993, 0.8326, 0.541], ["Ga", 0.5018, 0.3356, 0.5398], ["Ga", 0.6668, 0.6669, 0.541], ["Ga", 0.833, 0.9999, 0.5406], ["Ga", 0.6667, 0.1654, 0.541], ["Ga", 0.8338, 0.5002, 0.5407], ["Ga", 0.0002, 0.8328, 0.5412], ["Ga", 0.9999, 0.3335, 0.5412], ["N", 0.0, 0.5, 0.5271], ["N", 0.1667, 0.8333, 0.5271], ["N", 0.0, 0.0, 0.5271], ["N", 0.1667, 0.3333, 0.5271], ["N", 0.3333, 0.6667, 0.5271], ["N", 0.3333, 0.1667, 0.5271], ["N", 0.5, 0.5, 0.5271], ["N", 0.6667, 0.8333, 0.5271], ["N", 0.5, 0.0, 0.5271], ["N", 0.6667, 0.3333, 0.5271], ["N", 0.8333, 0.6667, 0.5271], ["N", 0.8333, 0.1667, 0.5271], ["Ga", 0.0, 0.5, 0.4855], ["Ga", 0.1667, 0.8333, 0.4855], ["Ga", 0.0, 0.0, 0.4855], ["Ga", 0.1667, 0.3333, 0.4855], ["Ga", 0.3333, 0.6667, 0.4855], ["Ga", 0.3333, 0.1667, 0.4855], ["Ga", 0.5, 0.5, 0.4855], ["Ga", 0.6667, 0.8333, 0.4855], ["Ga", 0.5, 0.0, 0.4855], ["Ga", 0.6667, 0.3333, 0.4855], ["Ga", 0.8333, 0.6667, 0.4855], ["Ga", 0.8333, 0.1667, 0.4855], ["N", 0.1667, 0.6667, 0.4719], ["N", 0.3333, 1.0, 0.4719], ["N", 0.1667, 0.1667, 0.4719], ["N", 0.3333, 0.5, 0.4719], ["N", 0.5, 0.8333, 0.4719], ["N", 0.5, 0.3333, 0.4719], ["N", 0.6667, 0.6667, 0.4719], ["N", 0.8333, 1.0, 0.4719], ["N", 0.6667, 0.1667, 0.4719], ["N", 0.8333, 0.5, 0.4719], ["N", 0.0, 0.8333, 0.4719], ["N", 1.0, 0.3333, 0.4719], ["Ga", 0.1667, 0.6667, 0.4304], ["Ga", 0.3333, 1.0, 0.4304], ["Ga", 0.1667, 0.1667, 0.4304], ["Ga", 0.3333, 0.5, 0.4304], ["Ga", 0.5, 0.8333, 0.4304], ["Ga", 0.5, 0.3333, 0.4304], ["Ga", 0.6667, 0.6667, 0.4304], ["Ga", 0.8333, 1.0, 0.4304], ["Ga", 0.6667, 0.1667, 0.4304], ["Ga", 0.8333, 0.5, 0.4304], ["Ga", 0.0, 0.8333, 0.4304], ["Ga", 1.0, 0.3333, 0.4304], ["N", 0.0, 0.5, 0.4168], ["N", 0.1667, 0.8333, 0.4168], ["N", 0.0, 0.0, 0.4168], ["N", 0.1667, 0.3333, 0.4168], ["N", 0.3333, 0.6667, 0.4168], ["N", 0.3333, 0.1667, 0.4168], ["N", 0.5, 0.5, 0.4168], ["N", 0.6667, 0.8333, 0.4168], ["N", 0.5, 0.0, 0.4168], ["N", 0.6667, 0.3333, 0.4168], ["N", 0.8333, 0.6667, 0.4168], ["N", 0.8333, 0.1667, 0.4168], ["Ga", 0.0, 0.5, 0.3752], ["Ga", 0.1667, 0.8333, 0.3752], ["Ga", 0.0, 0.0, 0.3752], ["Ga", 0.1667, 0.3333, 0.3752], ["Ga", 0.3333, 0.6667, 0.3752], ["Ga", 0.3333, 0.1667, 0.3752], ["Ga", 0.5, 0.5, 0.3752], ["Ga", 0.6667, 0.8333, 0.3752], ["Ga", 0.5, 0.0, 0.3752], ["Ga", 0.6667, 0.3333, 0.3752], ["Ga", 0.8333, 0.6667, 0.3752], ["Ga", 0.8333, 0.1667, 0.3752], ["N", 0.1667, 0.6667, 0.3616], ["N", 0.3333, 1.0, 0.3616], ["N", 0.1667, 0.1667, 0.3616], ["N", 0.3333, 0.5, 0.3616], ["N", 0.5, 0.8333, 0.3616], ["N", 0.5, 0.3333, 0.3616], ["N", 0.6667, 0.6667, 0.3616], ["N", 0.8333, 1.0, 0.3616], ["N", 0.6667, 0.1667, 0.3616], ["N", 0.8333, 0.5, 0.3616], ["N", 0.0, 0.8333, 0.3616], ["N", 1.0, 0.3333, 0.3616], ["H", 0.3333, 1.0, 0.34], ["H", 0.1667, 0.1667, 0.34], ["H", 0.3333, 0.5, 0.34], ["H", 0.5, 0.8333, 0.34], ["H", 0.6667, 0.6667, 0.34], ["H", 0.6667, 0.1667, 0.34], ["H", 0.8333, 0.5, 0.34], ["H", 0.0, 0.8333, 0.34], ["H", 1.0, 0.3333, 0.34], ["Ga", 0.0026, 0.5026, 0.9989], ["Ga", 0.1659, 0.8347, 0.0032], ["Ga", 0.9992, 0.0023, 0.9998], ["Ga", 0.1729, 0.3342, 0.0009], ["Ga", 0.3368, 0.6723, 0.9974], ["Ga", 0.3359, 0.1662, 0.0069], ["Ga", 0.4993, 0.5054, 0.9985], ["Ga", 0.6711, 0.8387, 0.001], ["Ga", 0.5061, 0.0046, 0.0006], ["Ga", 0.6681, 0.3321, 0.9976], ["Ga", 0.8359, 0.6732, 0.9965], ["Ga", 0.8381, 0.1703, 0.0005], ["N", 0.169, 0.6688, 0.0139], ["N", 0.3357, 0.001, 0.0155], ["N", 0.1678, 0.1655, 0.014], ["N", 0.3364, 0.5056, 0.0136], ["N", 0.5026, 0.8348, 0.0136], ["N", 0.5018, 0.3374, 0.0124], ["N", 0.6693, 0.668, 0.0126], ["N", 0.837, 0.0031, 0.0148], ["N", 0.6718, 0.1715, 0.0141], ["N", 0.8338, 0.5047, 0.0119], ["N", 0.9974, 0.8351, 0.0136], ["N", 0.006, 0.3367, 0.0136], ["Ga", 0.1671, 0.6657, 0.0549], ["Ga", 0.334, 0.9989, 0.0565], ["Ga", 0.165, 0.1664, 0.056], ["Ga", 0.3343, 0.502, 0.0547], ["Ga", 0.4997, 0.8326, 0.0548], ["Ga", 0.5027, 0.3362, 0.0551], ["Ga", 0.6679, 0.6669, 0.0543], ["Ga", 0.8335, 0.0005, 0.0555], ["Ga", 0.6677, 0.1677, 0.055], ["Ga", 0.8338, 0.5015, 0.0538], ["Ga", 0.998, 0.8327, 0.055], ["Ga", 0.0004, 0.3341, 0.0549], ["N", 0.0, 0.5, 0.0687], ["N", 0.1667, 0.8333, 0.0687], ["N", 0.0, 0.0, 0.0687], ["N", 0.1667, 0.3333, 0.0687], ["N", 0.3333, 0.6667, 0.0687], ["N", 0.3333, 0.1667, 0.0687], ["N", 0.5, 0.5, 0.0687], ["N", 0.6667, 0.8333, 0.0687], ["N", 0.5, 0.0, 0.0687], ["N", 0.6667, 0.3333, 0.0687], ["N", 0.8333, 0.6667, 0.0687], ["N", 0.8333, 0.1667, 0.0687], ["Ga", 0.0, 0.5, 0.1103], ["Ga", 0.1667, 0.8333, 0.1103], ["Ga", 0.0, 0.0, 0.1103], ["Ga", 0.1667, 0.3333, 0.1103], ["Ga", 0.3333, 0.6667, 0.1103], ["Ga", 0.3333, 0.1667, 0.1103], ["Ga", 0.5, 0.5, 0.1103], ["Ga", 0.6667, 0.8333, 0.1103], ["Ga", 0.5, 0.0, 0.1103], ["Ga", 0.6667, 0.3333, 0.1103], ["Ga", 0.8333, 0.6667, 0.1103], ["Ga", 0.8333, 0.1667, 0.1103], ["N", 0.1667, 0.6667, 0.1239], ["N", 0.3333, 1.0, 0.1239], ["N", 0.1667, 0.1667, 0.1239], ["N", 0.3333, 0.5, 0.1239], ["N", 0.5, 0.8333, 0.1239], ["N", 0.5, 0.3333, 0.1239], ["N", 0.6667, 0.6667, 0.1239], ["N", 0.8333, 1.0, 0.1239], ["N", 0.6667, 0.1667, 0.1239], ["N", 0.8333, 0.5, 0.1239], ["N", 0.0, 0.8333, 0.1239], ["N", 1.0, 0.3333, 0.1239], ["Ga", 0.1667, 0.6667, 0.1655], ["Ga", 0.3333, 1.0, 0.1655], ["Ga", 0.1667, 0.1667, 0.1655], ["Ga", 0.3333, 0.5, 0.1655], ["Ga", 0.5, 0.8333, 0.1655], ["Ga", 0.5, 0.3333, 0.1655], ["Ga", 0.6667, 0.6667, 0.1655], ["Ga", 0.8333, 1.0, 0.1655], ["Ga", 0.6667, 0.1667, 0.1655], ["Ga", 0.8333, 0.5, 0.1655], ["Ga", 0.0, 0.8333, 0.1655], ["Ga", 1.0, 0.3333, 0.1655], ["N", 0.0, 0.5, 0.1791], ["N", 0.1667, 0.8333, 0.1791], ["N", 0.0, 0.0, 0.1791], ["N", 0.1667, 0.3333, 0.1791], ["N", 0.3333, 0.6667, 0.1791], ["N", 0.3333, 0.1667, 0.1791], ["N", 0.5, 0.5, 0.1791], ["N", 0.6667, 0.8333, 0.1791], ["N", 0.5, 0.0, 0.1791], ["N", 0.6667, 0.3333, 0.1791], ["N", 0.8333, 0.6667, 0.1791], ["N", 0.8333, 0.1667, 0.1791], ["Ga", 0.0, 0.5, 0.2206], ["Ga", 0.1667, 0.8333, 0.2206], ["Ga", 0.0, 0.0, 0.2206], ["Ga", 0.1667, 0.3333, 0.2206], ["Ga", 0.3333, 0.6667, 0.2206], ["Ga", 0.3333, 0.1667, 0.2206], ["Ga", 0.5, 0.5, 0.2206], ["Ga", 0.6667, 0.8333, 0.2206], ["Ga", 0.5, 0.0, 0.2206], ["Ga", 0.6667, 0.3333, 0.2206], ["Ga", 0.8333, 0.6667, 0.2206], ["Ga", 0.8333, 0.1667, 0.2206], ["N", 0.1667, 0.6667, 0.2342], ["N", 0.3333, 1.0, 0.2342], ["N", 0.1667, 0.1667, 0.2342], ["N", 0.3333, 0.5, 0.2342], ["N", 0.5, 0.8333, 0.2342], ["N", 0.5, 0.3333, 0.2342], ["N", 0.6667, 0.6667, 0.2342], ["N", 0.8333, 1.0, 0.2342], ["N", 0.6667, 0.1667, 0.2342], ["N", 0.8333, 0.5, 0.2342], ["N", 0.0, 0.8333, 0.2342], ["N", 1.0, 0.3333, 0.2342], ["H", 0.3333, 1.0, 0.2559], ["H", 0.1667, 0.1667, 0.2559], ["H", 0.3333, 0.5, 0.2559], ["H", 0.5, 0.8333, 0.2559], ["H", 0.6667, 0.6667, 0.2559], ["H", 0.6667, 0.1667, 0.2559], ["H", 0.8333, 0.5, 0.2559], ["H", 0.0, 0.8333, 0.2559], ["H", 1.0, 0.3333, 0.2559], ["O", 0.8543, 0.1583, 0.6349], ["N", 0.083, 0.5681, 0.7377], ["O", 0.8344, 0.4464, 0.901], ["O", 0.1698, 0.3367, 0.6362], ["O", 0.0018, 0.0038, 0.9602], ["N", 0.9996, 0.4937, 0.9588], ["Zr", 0.782, 0.4731, 0.6566], ["Zr", 0.8228, 0.008, 0.9355], ["N", 0.485, 0.6618, 0.692], ["Zr", 0.8268, 0.9923, 0.6636], ["O", 0.592, 0.0305, 0.7376], ["N", 0.8446, 0.6895, 0.9523], ["Zr", 0.2993, 0.2994, 0.8342], ["O", 0.5218, 0.4935, 0.7403], ["N", 0.6661, 0.3259, 0.9577], ["N", 0.9504, 0.162, 0.6889], ["O", 0.7723, 0.6289, 0.8541], ["Zr", 0.8345, 0.4931, 0.9406], ["O", 0.5033, 0.5237, 0.9592], ["Zr", 0.4585, 0.9, 0.8171], ["Zr", 0.6135, 0.9497, 0.8796], ["O", 0.8407, 0.1847, 0.7917], ["O", 0.5493, 0.1915, 0.6961], ["La", 0.3588, 0.3279, 0.9194], ["Zr", 0.0375, 0.9784, 0.8624], ["Zr", 0.645, 0.1466, 0.7726], ["O", 0.6081, 0.5091, 0.9085], ["Zr", 0.3243, 0.0949, 0.7738], ["O", 0.6627, 0.8531, 0.6336], ["N", 0.6077, 0.8341, 0.8441], ["Zr", 0.1329, 0.6884, 0.7754], ["O", 0.3765, 0.1392, 0.9259], ["N", 0.6678, 0.7789, 0.7422], ["O", 0.8165, 0.8132, 0.6832], ["O", 0.1664, 0.886, 0.767], ["O", 0.5322, 0.2445, 0.7563], ["O", 0.6523, 0.3223, 0.633], ["N", 0.1589, 0.8333, 0.6386], ["O", 0.5021, 0.4272, 0.8537], ["Zr", 0.1701, 0.6639, 0.66], ["Zr", 0.2075, 0.5259, 0.8239], ["Zr", 0.6795, 0.6591, 0.7097], ["N", 0.1502, 0.3406, 0.7392], ["O", 0.8504, 0.1512, 0.9627], ["O", 0.9846, 0.4889, 0.6356], ["Zr", 0.3283, 0.8513, 0.9412], ["O", 0.1677, 0.8578, 0.9645], ["La", 0.9632, 0.3406, 0.8724], ["O", 0.8078, 0.414, 0.8455], ["O", 0.9311, 0.9629, 0.8254], ["O", 0.2051, 0.3368, 0.9622], ["O", 0.3449, 0.3322, 0.6903], ["O", 0.9777, 0.6434, 0.6816], ["Zr", 0.116, 0.1574, 0.7162], ["Zr", 0.9894, 0.3363, 0.7638], ["O", 0.6993, 0.8459, 0.9622], ["O", 0.4495, 0.9644, 0.857], ["Zr", 0.7178, 0.169, 0.7049], ["Zr", 0.7879, 0.0182, 0.8198], ["O", 0.6863, 0.6895, 0.7974], ["Zr", 0.5975, 0.6413, 0.8355], ["O", 0.7404, 0.1069, 0.9115], ["O", 0.4598, 0.9435, 0.9081], ["O", 0.8351, 0.6506, 0.6346], ["N", 0.1357, 0.3343, 0.8421], ["O", 0.187, 0.8763, 0.9101], ["O", 0.9662, 0.6731, 0.7977], ["La", 0.3471, 0.0345, 0.6701], ["O", 0.6626, 0.8293, 0.9085], ["Zr", 0.8959, 0.5129, 0.7197], ["N", 0.2417, 0.1338, 0.8688], ["Zr", 0.4841, 0.3109, 0.7199], ["O", 0.6784, 0.4777, 0.6935], ["N", 0.3291, 0.6554, 0.6368], ["O", 0.3867, 0.6848, 0.7514], ["Zr", 0.9509, 0.6249, 0.8386], ["N", 0.4907, 0.0075, 0.9619], ["O", 0.0918, 0.5701, 0.8535], ["Zr", 0.4987, 0.828, 0.657], ["N", 0.1691, 0.492, 0.6815], ["O", 0.4797, 0.9833, 0.6356], ["O", 0.1691, 0.4094, 0.9065], ["O", 0.3295, 0.819, 0.6843], ["N", 0.4683, 0.064, 0.7979], ["Zr", 0.3549, 0.482, 0.6626], ["N", 0.4093, 0.543, 0.812], ["Zr", 0.1655, 0.4771, 0.944], ["Zr", 0.5408, 0.8333, 0.7234], ["O", 0.8469, 0.3598, 0.683], ["O", 0.9591, 0.9585, 0.9051], ["O", 0.4875, 0.4856, 0.6344], ["O", 0.5533, 0.2176, 0.8873], ["O", 0.8435, 0.6492, 0.7355], ["Zr", 0.0354, 0.8727, 0.9359], ["N", 0.3212, 0.6743, 0.9568], ["O", 0.6245, 0.9446, 0.7912], ["O", 0.1258, 0.9971, 0.6846], ["O", 0.7823, 0.1053, 0.8562], ["N", 0.8106, 0.3088, 0.7408], ["Zr", 0.0043, 0.3227, 0.6609], ["N", 0.0711, 0.486, 0.7929], ["O", 0.0662, 0.8249, 0.8561], ["N", 0.2603, 0.186, 0.8002], ["O", 0.2771, 0.7392, 0.8069], ["N", 0.65, 0.9688, 0.6867], ["La", 0.9133, 0.8352, 0.7699], ["Zr", 0.3485, 0.0372, 0.8839], ["Zr", 0.5153, 0.616, 0.7711], ["O", 0.2941, 0.1502, 0.7312], ["Zr", 0.6693, 0.422, 0.8721], ["O", 0.9924, 0.0326, 0.7441], ["Zr", 0.9944, 0.828, 0.6617], ["Zr", 0.2389, 0.5303, 0.7225], ["O", 0.9615, 0.9603, 0.6348], ["Zr", 0.6504, 0.6695, 0.9348], ["Zr", 0.5873, 0.155, 0.9312]]}, "definitions": "The barrier for holes is the channel's valence edge less the insulator's, and that for electrons is the insulator's conduction edge less the channel's. By our own rule, the glass's valence edge passes over one filled level for every 20 anions, which in oxides usually puts it 0.2 to 0.7 eV under the highest, and with nitrogen can put it further. Its conduction edge passes over up to as many empty levels that are spread over fewer than ten atoms.", "run_times": ["r²SCAN and HSE06 on the channel's crystal (4 atoms): 11 s on 16 vCPUs (Intel Xeon).", "melt, quench and vibrations of the glass with PET-MAD, 6 runs (105 atoms): 1,025 to 2,297 s each on 4 vCPUs (AMD EPYC, Intel Xeon).", "r²SCAN relaxation of the glass in the DFT code, 6 runs (105 atoms): 281 to 711 s each on 16 vCPUs (AMD EPYC, Intel Xeon).", "levels of the glass in the DFT code, once with HSE06 and twice with dielectric-dependent PBE0, 6 runs (105 atoms): 314 to 568 s each on 16 vCPUs (AMD EPYC, Intel Xeon).", "melt and quench of the insulator on the channel with PET-MAD, 10 runs (284 atoms): 699 to 1,599 s each on 16 vCPUs (AMD EPYC, Intel Xeon).", "r²SCAN relaxation of the stack in the DFT code, 10 runs (374 atoms): 461 to 2,555 s each on 16 vCPUs (AMD EPYC, Intel Xeon)."]}